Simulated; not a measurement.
{"reaction": "AsH2(SiH3) → AsH + SiH4", "what": "Reductive elimination of H–SiH3 from (silyl)arsine, in the gas", "ligands": {"SiH3": "silyl"}, "about": "Each species is calculated as one uncharged molecule in vacuum, in its lowest form found, whatever its form in a real solid, liquid or vapour. Molecules are chosen to fill series, and some have never been made.", "series": ["Reductive elimination of H–SiH3 from MH2(SiH3), in the gas", "Reductive elimination of H–X from AsH2X, in the gas"], "method": {"program": "Our DFT code, in Gaussian basis sets, with all electrons and scalar relativity (X2C).", "structures": "Shapes, conformers and spins were searched with the learned potential OrbMol-v2. The lowest few of each spin were then relaxed in PBE0-D3(BJ), which also gave the harmonic vibrations. That used x2c-TZVPPall on C and H, and the energies' basis on other atoms.", "energies": "Single points on those structures, each with a search for lower electronic states, in x2c-TZVPPall (quadruple zeta from K on) with added diffuse functions, and with no counterpoise correction. Open shells are unrestricted, and so is a singlet where that lowers it. Each species has the spin that is lowest in ωB97M-V, which is the main method. ωB97M(2) is a double hybrid.", "CCSD(T)": "On restricted Hartree–Fock orbitals, in x2c-TZVPPall, plus MP2's change on going to x2c-QZVPPall with added diffuse functions. Hf to Hg instead have cc-pwCVTZ-PP and cc-pwCVQZ-PP, with core potentials. The valence is correlated, with any shells just under it, and the rest is frozen. It isn't extrapolated to a complete basis.", "ωB97M-V in PySCF": "A repeat in a second code, PySCF, on the same structures, in def2-TZVPPD, which has core potentials beyond Kr and otherwise no relativity.", "thermal_terms": "An ideal gas at 1 bar, of rigid rotors with PBE0-D3(BJ)'s unscaled harmonic vibrations. The entropy of modes under about 100 cm⁻¹ is damped by Grimme's formula. Only one conformer counts, so entropies and free energies of floppy molecules are rough. All the methods share these terms, and the spin–orbit shift.", "charges_and_bond_orders": "Intrinsic charges and spin populations come from our DFT code's own form of intrinsic atomic orbitals, and bond orders are Wiberg–Mayer indices in similar orbitals.", "spin_orbit_coupling": "Only degenerate radicals' first-order lowering is counted, from their PBE0 orbitals, or for a free atom from our DFT code's built-in PBE atom."}, "check_against_measurements": "This reaction counts as unchecked, as the check had too few cases like it. On 16 measured enthalpies of reductive elimination (of H2, CH4, SiH4 or a halogen, mostly from groups 13 and 14), ωB97M-V is off by a mean of 11 kJ/mol (3.7%), and passes the marks that were set beforehand.", "check_of_the_search": "Of 139 random reactions that were searched again, with 2.5 times the effort and other random starts, 0 of 263 species and 2 of 32 saddles came out over 4 kJ/mol lower. The largest fall in a barrier was 41 kJ/mol (13%). The reaction enthalpies moved by a mean of 0.1 kJ/mol (0.04%). That leaves out 1 whose repeat hadn't ended.", "products_less_reactants": {"enthalpy_at_298_K_kJ_per_mol": {"ωB97M-V": 174.5, "PBE0-D3(BJ)": 188.3, "r²SCAN-D4": 182.6, "ωB97M(2)": 181.4, "CCSD(T)": 174.7, "ωB97M-V in PySCF": 182.1}, "agreement": "The 6 values agree on its sign. They span 14 kJ/mol, or 8% of ωB97M-V's.", "its_parts_kJ_per_mol": {"ωB97M-V electronic energy": 181.4, "spin–orbit shift": -0.7, "PBE0-D3(BJ) zero-point energy": -11.0, "heating to 298 K": 4.8}, "PBE0-D3(BJ)_entropy_at_298_K_J_per_mol_K": 119, "ωB97M-V_Gibbs_energy_at_1_bar_kJ_per_mol": {"298 K": 139, "500 K": 115, "700 K": 92}, "D3(BJ)_dispersion's_part_of_PBE0's_value_kJ_per_mol": 6.6}, "barrier": {"path": "One step, in the reactant's spin, in which a hydrogen moves from the centre to the ligand, which leaves. No other mechanism was searched, and one may be faster. No saddle in the product's spin was searched, nor the crossing to it, so the real rate may be higher or lower by powers of ten.", "no_result": "The learned potential OrbMol-v2 found a saddle point, but neither PBE0-D3(BJ) nor ωB97M-V gave one from it that joins these reactants and products. That doesn't show that there is none."}, "species": [{"species": "AsH2(SiH3)", "name": "(silyl)arsine", "formula": "H5AsSi", "spin": "singlet", "starts_relaxed": {"by the learned potential": 24, "by DFT, until clearly higher": 3}, "in_PBE0-D3(BJ)": {"bonds_to_the_centre": [{"ligand": "H", "count": 2, "distances_Å": {"As–H": 1.519}, "bond_order": 0.98, "relaxed_force_constant_N_per_m": 282, "ligand's_intrinsic_charge_e": -0.01}, {"ligand": "SiH3", "count": 1, "distances_Å": {"As–Si": 2.365}, "bond_order": 1.02, "relaxed_force_constant_N_per_m": 165, "ligand's_intrinsic_charge_e": 0.08}], "angles_degrees": {"H–As–H": [92], "H–As–Si": [92]}, "centre's_charge_e": {"intrinsic": -0.07, "Bader": 0.1}, "dipole_moment_D": 0.3, "highest_filled_level_eV": -7.6, "orbital_gap_eV": 7.17, "zero_point_energy_kJ_per_mol": 105.2, "entropy_at_298_K_J_per_mol_K": 294, "strongest_harmonic_infrared_bands_[cm⁻¹,km/mol]": [[884, 286], [945, 36], [2190, 45], [2212, 70], [2227, 240]], "atoms_Å": "As 0.000 0.000 0.000; H -0.205 -1.145 0.977; H 0.181 1.001 1.128; Si 2.326 -0.409 -0.116; H 2.958 -0.613 1.212; H 2.544 -1.619 -0.949; H 2.967 0.753 -0.784"}}, {"species": "AsH", "name": "arsenic monohydride", "formula": "HAs", "spin": "triplet", "⟨S²⟩_in_ωB97M-V": 2.004, "spins_tried": ["singlet", "triplet"], "starts_relaxed": {"by the learned potential": 18, "by DFT, until clearly higher": 2}, "in_PBE0-D3(BJ)": {"bonds_to_the_centre": [{"ligand": "H", "count": 1, "distances_Å": {"As–H": 1.528}, "bond_order": 1.0, "relaxed_force_constant_N_per_m": 274, "ligand's_intrinsic_charge_e": -0.01}], "centre's_charge_e": {"intrinsic": 0.01, "Bader": 0.28}, "centre's_intrinsic_spin_population": 2.05, "dipole_moment_D": 0.14, "highest_filled_level_eV": -6.99, "orbital_gap_eV": 4.14, "zero_point_energy_kJ_per_mol": 12.9, "entropy_at_298_K_J_per_mol_K": 208, "strongest_harmonic_infrared_bands_[cm⁻¹,km/mol]": [[2162, 119]], "atoms_Å": "As 0.000 0.000 0.000; H -1.428 -0.419 0.349"}}, {"species": "SiH4", "name": "silane", "formula": "H4Si", "smiles": "[SiH4]", "spin": "singlet"}], "run_times": ["search over shapes, conformers and spins, with the learned potential OrbMol-v2, 3 runs (2 to 7 atoms): 10 to 25 s each on 4 vCPUs (AMD EPYC).", "PBE0-D3(BJ) relaxations and vibrations, in our DFT code, 3 runs (2 to 7 atoms): 10 to 135 s each on 4 vCPUs (AMD EPYC).", "single points in four functionals, with PBE0's charges and bond orders, in our DFT code, 3 runs (2 to 7 atoms): 10 to 43 s each on 4 vCPUs (AMD EPYC).", "CCSD(T) in a triple-zeta basis, and MP2 in a quadruple-zeta one, in our DFT code (7 atoms): 19 s on 8 vCPUs (AMD EPYC).", "CCSD(T) in a triple-zeta basis, and MP2 in a quadruple-zeta one, in our DFT code, 2 runs (2 to 5 atoms): 4 to 5 s each on 4 vCPUs (AMD EPYC).", "search for the saddle point, with the learned potential OrbMol-v2 (7 atoms): 77 s on 4 vCPUs (AMD EPYC).", "PBE0-D3(BJ) saddle search and vibrations, in our DFT code (7 atoms): 154 s on 4 vCPUs (AMD EPYC).", "ωB97M-V saddle search, relaxations and vibrations, in our DFT code (7 atoms): 147 s on 4 vCPUs (AMD EPYC)."]}